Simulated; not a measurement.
{"formula": "Ca3Rh4Ge4", "space_group": "I-43m", "property": "electric field gradients and quadrupole couplings", "method": {"name": "r²SCAN", "program": "dft", "known_error": "In our tests on 74 crystals, 83 quadrupole couplings of various elements lay typically 10% from the measured ones, and within 25% four times in five, though small ones can be far off."}, "notes": ["The gradients are for atoms at rest. Vzz is the tensor's principal value of largest size. A coupling is the size of eQVzz/h, for the isotope's tabulated quadrupole moment Q (Stone, IAEA, INDC(NDS)-0833, 2021)."], "caution": "Some of these results are doubtful; see the notes after them.", "values": {"sites": {"Ca": {"Vzz_1e21_V_per_m2": -6.22, "asymmetry": 0.0, "Vzz_axis": "along ⟨100⟩", "isotope": "43Ca", "quadrupole_coupling_size_MHz": 6.13, "highest_NQR_line_MHz": 1.31}, "Rh": {"Vzz_1e21_V_per_m2": -2.52, "asymmetry": 0.0}, "Ge": {"Vzz_1e21_V_per_m2": -12.3, "asymmetry": 0.0, "isotope": "73Ge", "quadrupole_coupling_size_MHz": 58.3, "highest_NQR_line_MHz": 9.72}}}, "structure": {"cell": {"a": 7.561}, "sites": [["Ca", "6b", 0, 0.5, 0.5], ["Rh", "8c", 0.1355, 0.1355, 0.1355], ["Ge", "8c", 0.3147, 0.3147, 0.3147]], "relaxed_in": "r²SCAN", "starting_structure": "a calculated one, made by putting other elements into a structure from the Materials Project or the Crystallography Open Database and relaxing it with the learned potential PET-OMat"}, "ground_state": {"method": "r²SCAN", "program": "dft", "energy_above_hull_meV_per_atom": 19, "magnetic_order": "none"}, "notes_on_the_results": {"notes": ["Among the atoms of Ca, Vzz lies along 3 different directions.", "At Rh and Ge, a coarser mesh of k-points may change the gradient by up to a quarter, or by 0.04 × 10²¹ V/m² where it is small."]}, "run_times": {"this_property": ["r²SCAN single point with electric field gradients, 2 runs (11 atoms): 17 s (8×8×8 k-mesh) and 28 s (10×10×10 k-mesh) on 4 vCPUs (AMD EPYC)."]}}